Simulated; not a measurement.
{"series": "A metal's adatom takes a ligand from the terrace and desorbs (the metal and its face: W on W(110); the element that it takes: F; its other ligands, which are O atoms: 0; the atoms of that element on the cell's terrace: 1)", "what_changes": "the atoms of that element that it already has", "about": "These values are gathered from the members' own records, and the series may have further members that aren't given here. A pair of members is compared in the methods that have both. The methods disagree on it if two put it in opposite orders, each by more than any stated margin, and it's otherwise too close to tell if one is within that margin. Signs are counted likewise. A percentage is null where the mean size is within the margin. Agreement between methods doesn't show that they're right.", "quantities": [{"quantity": "the barrier to the ligand's uptake, from the lowest earlier minimum, in eV", "methods_and_checks": ["Plane-wave PAW DFT on slabs in the DFT code, with no zero-point terms. A learned potential proposed the structures, r²SCAN+rVV10 converged them, and any other method is a single point on those. This sort of step hasn't been checked against measurements. In a related check of 14 measured bonds of H, O, Cl and I atoms to metals, r²SCAN+rVV10 overbound by a mean 12% (28% in the four with a halogen), where RPBE erred by 5%. RPBE has no dispersion term, so can put a state that dispersion binds, as it does a large adsorbed molecule, far too high. The methods' agreement is therefore also counted without it. Each member's path starts from just one arrangement. So a difference of several tenths of an eV, or as much as a barrier itself, may only reflect the side from which the ligand comes, or a missed path."], "members": [{"member": "0", "note": "Its own record lists a doubt. The barrier's saddle is that of the approach across the terrace, with the new bond's atoms still 3.2 Å apart. The barrier counts from before a move of 2.4 Å to the path's start, whose own saddle wasn't located. Its path ends 0.76 eV above the lowest adsorbed product found. ", "r²SCAN+rVV10": 0.4, "rev-vdW-DF2": 0.33, "RPBE": 0.24}, {"member": "1", "r²SCAN+rVV10": 0.57, "rev-vdW-DF2": 0.49, "RPBE": 0.41}, {"member": "2", "note": "Its own record lists a doubt. The barrier counts from before a move of 2.4 Å to the path's start, whose own saddle wasn't located. ", "r²SCAN+rVV10": 0.79, "rev-vdW-DF2": 0.72, "RPBE": 0.46}, {"member": "3", "note": "Its own record lists a doubt. ", "r²SCAN+rVV10": 1.06, "rev-vdW-DF2": 0.97, "RPBE": 1.02}, {"member": "4", "note": "Its own record lists a doubt. The barrier counts from before a move of 1.1 Å to the path's start, whose own saddle wasn't located. ", "r²SCAN+rVV10": 0.81, "rev-vdW-DF2": 0.78, "RPBE": 0.88}, {"member": "5", "note": "Its own record lists a doubt. Its saddle is very loose, or another motion's. The barrier counts from before a move of 2.3 Å to the path's start, whose own saddle wasn't located. ", "r²SCAN+rVV10": 1.99, "rev-vdW-DF2": 1.9, "RPBE": 1.71}], "agreement": {"margin": 0.03, "all methods but RPBE": {"on_each_member's_sign": {"agree": 6, "disagree": 0}, "on_each_pair's_order": {"agree": 14, "disagree": 0, "too_close_to_tell": 1}}, "all methods": {"on_each_member's_sign": {"agree": 6, "disagree": 0}, "on_each_pair's_order": {"agree": 14, "disagree": 0, "too_close_to_tell": 1}}, "rev-vdW-DF2 against r²SCAN+rVV10": {"on_each_member's_sign": {"agree": 6, "disagree": 0}, "on_each_pair's_order": {"agree": 14, "disagree": 0, "too_close_to_tell": 1}, "mean_difference": -0.0717, "mean_absolute_difference_as_percent_of_the_mean_size": 7.7, "mean_absolute_difference_in_changes_between_members_as_percent_of_their_mean_size": 3.9}, "RPBE against r²SCAN+rVV10": {"on_each_member's_sign": {"agree": 6, "disagree": 0}, "on_each_pair's_order": {"agree": 14, "disagree": 0, "too_close_to_tell": 1}, "mean_difference": -0.15, "mean_absolute_difference_as_percent_of_the_mean_size": 18.5, "mean_absolute_difference_in_changes_between_members_as_percent_of_their_mean_size": 28.8}}}, {"quantity": "the reaction energy of the ligand's uptake, to the lowest adsorbed product found, in eV", "methods_and_checks": ["Plane-wave PAW DFT on slabs in the DFT code, with no zero-point terms. A learned potential proposed the structures, r²SCAN+rVV10 converged them, and any other method is a single point on those. This sort of step hasn't been checked against measurements. In a related check of 14 measured bonds of H, O, Cl and I atoms to metals, r²SCAN+rVV10 overbound by a mean 12% (28% in the four with a halogen), where RPBE erred by 5%. RPBE has no dispersion term, so can put a state that dispersion binds, as it does a large adsorbed molecule, far too high. The methods' agreement is therefore also counted without it."], "members": [{"member": "0", "note": "Its own record lists a doubt.", "r²SCAN+rVV10": -0.67, "rev-vdW-DF2": -0.63, "RPBE": -0.89}, {"member": "1", "r²SCAN+rVV10": -0.23, "rev-vdW-DF2": -0.23, "RPBE": -0.09}, {"member": "2", "note": "Its own record lists a doubt.", "r²SCAN+rVV10": 0.06, "rev-vdW-DF2": 0.05, "RPBE": -0.14}, {"member": "3", "note": "Its own record lists a doubt.", "r²SCAN+rVV10": 0.32, "rev-vdW-DF2": 0.29, "RPBE": 0.28}, {"member": "4", "note": "Its own record lists a doubt.", "r²SCAN+rVV10": 0.6, "rev-vdW-DF2": 0.57, "RPBE": 0.56}, {"member": "5", "note": "Its own record lists a doubt.", "r²SCAN+rVV10": 1.6, "rev-vdW-DF2": 1.45, "RPBE": 1.21}], "agreement": {"margin": 0.03, "all methods but RPBE": {"on_each_member's_sign": {"agree": 6, "disagree": 0}, "on_each_pair's_order": {"agree": 15, "disagree": 0}}, "all methods": {"on_each_member's_sign": {"agree": 5, "disagree": 1}, "on_each_pair's_order": {"agree": 14, "disagree": 1}}, "rev-vdW-DF2 against r²SCAN+rVV10": {"on_each_member's_sign": {"agree": 6, "disagree": 0}, "on_each_pair's_order": {"agree": 15, "disagree": 0}, "mean_difference": -0.03, "mean_absolute_difference_as_percent_of_the_mean_size": 7.5, "mean_absolute_difference_in_changes_between_members_as_percent_of_their_mean_size": 7.5}, "RPBE against r²SCAN+rVV10": {"on_each_member's_sign": {"agree": 5, "disagree": 1}, "on_each_pair's_order": {"agree": 14, "disagree": 1}, "mean_difference": -0.125, "mean_absolute_difference_as_percent_of_the_mean_size": 29.6, "mean_absolute_difference_in_changes_between_members_as_percent_of_their_mean_size": 23.8}}}, {"quantity": "the desorption energy of the lowest adsorbed product found, in eV", "methods_and_checks": ["Plane-wave PAW DFT on slabs in the DFT code, with no zero-point terms. A learned potential proposed the structures, r²SCAN+rVV10 converged them, and any other method is a single point on those. This sort of step hasn't been checked against measurements. In a related check of 14 measured bonds of H, O, Cl and I atoms to metals, r²SCAN+rVV10 overbound by a mean 12% (28% in the four with a halogen), where RPBE erred by 5%. RPBE has no dispersion term, so can put a state that dispersion binds, as it does a large adsorbed molecule, far too high. The methods' agreement is therefore also counted without it."], "members": [{"member": "0", "note": "Its own record lists a doubt.", "r²SCAN+rVV10": 7.23, "rev-vdW-DF2": 7.46, "RPBE": 6.53}, {"member": "1", "r²SCAN+rVV10": 6.52, "rev-vdW-DF2": 6.21, "RPBE": 5.22}, {"member": "2", "note": "Its own record lists a doubt.", "r²SCAN+rVV10": 5.59, "rev-vdW-DF2": 5.41, "RPBE": 4.17}, {"member": "3", "note": "Its own record lists a doubt.", "r²SCAN+rVV10": 4.84, "rev-vdW-DF2": 4.3, "RPBE": 3.13}, {"member": "4", "note": "Its own record lists a doubt.", "r²SCAN+rVV10": 4.32, "rev-vdW-DF2": 3.84, "RPBE": 2.35}, {"member": "5", "note": "Its own record lists a doubt.", "r²SCAN+rVV10": 2.09, "rev-vdW-DF2": 1.58, "RPBE": 0.27}], "agreement": {"margin": 0.03, "all methods but RPBE": {"on_each_member's_sign": {"agree": 6, "disagree": 0}, "on_each_pair's_order": {"agree": 15, "disagree": 0}}, "all methods": {"on_each_member's_sign": {"agree": 6, "disagree": 0}, "on_each_pair's_order": {"agree": 15, "disagree": 0}}, "rev-vdW-DF2 against r²SCAN+rVV10": {"on_each_member's_sign": {"agree": 6, "disagree": 0}, "on_each_pair's_order": {"agree": 15, "disagree": 0}, "mean_difference": -0.298, "mean_absolute_difference_as_percent_of_the_mean_size": 7.4, "mean_absolute_difference_in_changes_between_members_as_percent_of_their_mean_size": 15.2}, "RPBE against r²SCAN+rVV10": {"on_each_member's_sign": {"agree": 6, "disagree": 0}, "on_each_pair's_order": {"agree": 15, "disagree": 0}, "mean_difference": -1.49, "mean_absolute_difference_as_percent_of_the_mean_size": 29.2, "mean_absolute_difference_in_changes_between_members_as_percent_of_their_mean_size": 24.8}}}, {"quantity": "the reaction energy, to the product in the gas, in eV", "methods_and_checks": ["Plane-wave PAW DFT on slabs in the DFT code, with no zero-point terms. A learned potential proposed the structures, r²SCAN+rVV10 converged them, and any other method is a single point on those. This sort of step hasn't been checked against measurements. In a related check of 14 measured bonds of H, O, Cl and I atoms to metals, r²SCAN+rVV10 overbound by a mean 12% (28% in the four with a halogen), where RPBE erred by 5%. RPBE has no dispersion term, so can put a state that dispersion binds, as it does a large adsorbed molecule, far too high. The methods' agreement is therefore also counted without it."], "members": [{"member": "0", "note": "Its own record lists a doubt.", "r²SCAN+rVV10": 6.56, "rev-vdW-DF2": 6.83, "RPBE": 5.63}, {"member": "1", "r²SCAN+rVV10": 6.29, "rev-vdW-DF2": 5.97, "RPBE": 5.13}, {"member": "2", "note": "Its own record lists a doubt.", "r²SCAN+rVV10": 5.65, "rev-vdW-DF2": 5.46, "RPBE": 4.03}, {"member": "3", "note": "Its own record lists a doubt.", "r²SCAN+rVV10": 5.16, "rev-vdW-DF2": 4.59, "RPBE": 3.41}, {"member": "4", "note": "Its own record lists a doubt.", "r²SCAN+rVV10": 4.92, "rev-vdW-DF2": 4.4, "RPBE": 2.91}, {"member": "5", "note": "Its own record lists a doubt.", "r²SCAN+rVV10": 3.69, "rev-vdW-DF2": 3.03, "RPBE": 1.48}], "agreement": {"margin": 0.03, "all methods but RPBE": {"on_each_member's_sign": {"agree": 6, "disagree": 0}, "on_each_pair's_order": {"agree": 15, "disagree": 0}}, "all methods": {"on_each_member's_sign": {"agree": 6, "disagree": 0}, "on_each_pair's_order": {"agree": 15, "disagree": 0}}, "rev-vdW-DF2 against r²SCAN+rVV10": {"on_each_member's_sign": {"agree": 6, "disagree": 0}, "on_each_pair's_order": {"agree": 15, "disagree": 0}, "mean_difference": -0.332, "mean_absolute_difference_as_percent_of_the_mean_size": 7.8, "mean_absolute_difference_in_changes_between_members_as_percent_of_their_mean_size": 31.6}, "RPBE against r²SCAN+rVV10": {"on_each_member's_sign": {"agree": 6, "disagree": 0}, "on_each_pair's_order": {"agree": 15, "disagree": 0}, "mean_difference": -1.61, "mean_absolute_difference_as_percent_of_the_mean_size": 30.0, "mean_absolute_difference_in_changes_between_members_as_percent_of_their_mean_size": 47.9}}}]}